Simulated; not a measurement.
{"formula": "Sn4Te2SeS", "space_group": "P2/m", "property": "plasma frequency and Fermi velocity", "method": {"name": "r²SCAN+rVV10", "program": "The DFT code and BoltzTraP2 26.3.1", "known_error": "In our tests on 28 metals, its plasma frequencies missed the measured ones by 13% in the median and were mostly too high, most of all in the magnets Fe and FeSn, at 1.7 and 2.6 times the measured."}, "notes": ["The remaining notes are on the crystal's structure and ground state.", "The ground state's two gaps alone don't show whether spin–orbit coupling has inverted the bands."], "caution": "Some of these results are doubtful; see the notes after them.", "structure": {"cell": {"a": 7.446, "b": 4.327, "c": 7.492, "beta": 109.6}, "sites": [["Sn", "2m", 0.2706, 0, 0.7518], ["Sn", "2n", 0.273, 0.5, 0.2622], ["Te", "1a", 0, 0, 0], ["Te", "1f", 0, 0.5, 0.5], ["Se", "1e", 0.5, 0.5, 0], ["S", "1g", 0.5, 0, 0.5]], "relaxed_in": "r²SCAN+rVV10", "starting_structure": "a calculated one from the Alexandria database"}, "values": {"plasma_frequency_eV": null, "rms_fermi_velocity_1e5_m_per_s": null, "resistivity_times_mean_free_path_1e-16_ohm_m2": null}, "ground_state": {"method": "r²SCAN+rVV10", "program": "dft", "energy_above_hull_meV_per_atom": 50, "magnetic_order": "none"}, "notes_on_the_results": {"notes": ["The sums over the Fermi surface are at 300 K, without spin–orbit coupling. The plasma frequency is Drude's, unscreened. All electrons are taken to have one mean free path λ, which isn't calculated. Correlations that make electrons heavier are left out. The figures below failed a check, so they are only a guide, and aren't given as values.", "The plasma frequency is 0.40 eV at 7° from [101], 0.39 along b and 0.38 at 7° from [10−1], with a root mean square of 0.39. The root-mean-square velocity is 4.77 × 10⁵ m/s. On their own k-mesh, these sums have 0.007 states per eV and atom at the Fermi level.", "The resistivity times λ is 1500 × 10⁻¹⁶ Ω m² at 15° from the normal to the bc plane and 1800 across that direction, with a harmonic mean of 1700. A product of over 999 isn't given as a value, since it is only rough, and the k-mesh's noise can make it far too low.", "With under 0.02 states per eV and atom at the Fermi level the sums are unsure, since the k-meshes may miss or misjudge such small pockets of carriers.", "These figures aren't settled: between the two densest k-meshes that were used, the lowest, the middle and the highest plasma frequency differ by 0.06, 0.04 and 0.03 eV, and their root mean square by 11%.", "These figures fail our check of the slopes at some points, where the interpolated ones are about 8% too shallow.", "The remaining notes are on the crystal's structure and ground state.", "The ground state's bands, in r²SCAN+rVV10, touch or overlap only slightly, and that functional can close a real gap."]}, "run_times": {"this_property": ["r²SCAN+rVV10 single point with band energies, 19 runs (8 atoms, 120 k-points): from 9 s (bands at 100 k-points) to 68 s (bands at 2,198 k-points) on 16 vCPUs (AMD EPYC), summing to 11 min.", "BoltzTraP2, band interpolation and Boltzmann transport, 4 runs (8 atoms, 4 bands): from 3 s (100 irreducible k-points) to 13 s (1,808 irreducible k-points) on 4 vCPUs, summing to 24 s.", "BoltzTraP2, band interpolation and Boltzmann transport, 2 runs (8 atoms, 4 bands): 60 s (5,244 irreducible k-points) and 12 min (15,392 irreducible k-points) on 32 vCPUs.", "Together these used 9.8 vCPU-hours."]}}